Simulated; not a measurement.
{"formula": "NbIn", "space_group": "P2_1/m", "property": "plasma frequency and Fermi velocity", "method": {"name": "r²SCAN", "program": "The DFT code and BoltzTraP2 26.3.1", "known_error": "In our tests on 28 metals, its plasma frequencies missed the measured ones by 13% in the median and were mostly too high, most of all in the magnets Fe and FeSn, at 1.7 and 2.6 times the measured."}, "notes": ["BoltzTraP2 interpolated the bands from 1939 irreducible k-points. The sums over the Fermi surface are at 300 K, without spin–orbit coupling. The plasma frequency is Drude's, unscreened. All electrons are taken to have one mean free path λ, which isn't calculated. Correlations that make electrons heavier are left out."], "caution": "The crystal's structure or ground state is in some doubt; see the notes after the results.", "structure": {"cell": {"a": 2.983, "b": 4.879, "c": 5.409, "beta": 94.51}, "sites": [["Nb", "2e", 0.0752, 0.25, 0.3662], ["In", "2e", 0.5172, 0.25, 0.8491]], "relaxed_in": "r²SCAN", "starting_structure": "a calculated one from the Alexandria database"}, "values": {"plasma_frequency_eV": 3.26, "rms_fermi_velocity_1e5_m_per_s": 4.93, "resistivity_times_mean_free_path_1e-16_ohm_m2": 23.8, "lowest_plasma_frequency_eV": 2.49, "highest_plasma_frequency_eV": 3.65, "resistivity_times_mean_free_path_along_best_axis_1e-16_ohm_m2": 18.1, "resistivity_times_mean_free_path_along_worst_axis_1e-16_ohm_m2": 40.4}, "ground_state": {"method": "r²SCAN", "program": "dft", "energy_above_hull_meV_per_atom": 77, "magnetic_order": "none"}, "notes_on_the_results": {"notes": ["The plasma frequency is 3.65 eV along b, 3.50 at 10° from the normal to the ab plane and 2.49 at 10° from a, with a root mean square of 3.26. On their own k-mesh, these sums have 0.33 states per eV and atom at the Fermi level.", "The resistivity times λ is 18.1 × 10⁻¹⁶ Ω m² along b, 21.8 at 11° from the normal to the ab plane and 40.4 at 11° from a, with a harmonic mean of 23.8.", "The remaining notes are on the crystal's structure and ground state.", "Another structure of this formula, one from Alexandria in space group I4/mmm, lies 15 meV per atom below the crystal."]}, "run_times": {"this_property": ["r²SCAN single point with band energies, 3 runs (4 atoms, 528 k-points): from 13 s (bands at 276 k-points) to 25 s (bands at 320 k-points) on 4 vCPUs (Intel Xeon), summing to 56 s.", "r²SCAN single point with band energies, 2 runs (4 atoms, 528 k-points): 10 s (bands at 725 k-points) and 19 s (bands at 1,939 k-points) on 16 vCPUs (Intel Xeon).", "BoltzTraP2, band interpolation and Boltzmann transport, 3 runs (4 atoms, 4 bands): from 3 s (276 irreducible k-points) to 16 s (1,939 irreducible k-points) on 4 vCPUs (AMD EPYC), summing to 23 s.", "Together these used 13 vCPU-minutes."]}}